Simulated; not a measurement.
{"formula": "Y3PtAgAuIn3", "space_group": "P-6", "property": "Bader charges", "method": {"name": "r²SCAN, with Bader's analysis of the density", "program": "our DFT code", "known_error": "In our tests on over 100 crystals, our DFT code's and VASP's mean charges of an element differed by 0.01 e in the median, and by about 0.3 e at most, in perchlorates, where our DFT code's match a calculation with all the electrons."}, "notes": ["A Bader charge is not an oxidation state: in a salt it's usually smaller, and in an alloy it also counts how the atoms share the space.", "Our own script averages the atoms' charges, and gives any maximum of the density on a bond between two like atoms of a non-metal or metalloid to those atoms.", "Electrons between the atoms, as in an electride, count as an atom's unless the density has a maximum there.", "The values leave out spin–orbit coupling."], "structure": {"cell": {"a": 7.791, "c": 3.843}, "sites": [["Y", "3j", 0.3213, 0.0695, 0], ["Pt", "1b", 0, 0, 0.5], ["Ag", "1c", "1/3", "2/3", 0], ["Au", "1f", "2/3", "1/3", 0.5], ["In", "3k", 0.0692, 0.6661, 0.5]], "relaxed_in": "r²SCAN", "starting_structure": "a calculated one from the Open Quantum Materials Database"}, "values": {"mean_charges_e": {"Y": 1.72, "Pt": -1.99, "Ag": -0.93, "Au": -1.67, "In": -0.19}, "mean_basin_volumes_Å3": {"Y": 15.9, "Pt": 29.3, "Ag": 22.8, "Au": 30.0, "In": 24.1}}, "ground_state": {"method": "r²SCAN", "program": "our DFT code", "energy_above_hull_meV_per_atom": 0, "magnetic_order": "none"}, "run_times": {"this_property": ["Our DFT code, r²SCAN single point with Bader charges (9 atoms, 637 k-points): 45 s on 4 vCPUs (AMD EPYC)."]}}